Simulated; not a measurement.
{"formula": "CsZn2AsH2", "space_group": "Cmcm", "property": "Bader charges", "method": {"name": "r²SCAN, with Bader's analysis of the density", "program": "our DFT code", "known_error": "In our tests on over 100 crystals, our DFT code's and VASP's mean charges of an element differed by 0.01 e in the median, and by about 0.3 e at most, in perchlorates, where our DFT code's match a calculation with all the electrons."}, "notes": ["A Bader charge is not an oxidation state: in a salt it's usually smaller, and in an alloy it also counts how the atoms share the space.", "Our own script averages the atoms' charges, and gives any maximum of the density on a bond between two like atoms of a non-metal or metalloid to those atoms.", "The remaining notes are on the crystal's structure and ground state.", "The gap in r²SCAN is typically 20 to 30% too narrow, by our tests."], "values": {"mean_charges_e": {"Cs": 0.8, "Zn": 0.59, "As": -1.05, "H": -0.46}, "mean_basin_volumes_Å3": {"Cs": 41.8, "Zn": 14.7, "As": 38.6, "H": 12.4}}, "structure": {"cell": {"a": 7.897, "b": 13.571, "c": 5.034}, "sites": [["Cs", "4c", 0, 0.1804, 0.25], ["Zn", "8e", 0.3317, 0, 0], ["As", "4c", 0, 0.6284, 0.25], ["H", "8g", 0.2013, 0.9517, 0.25]], "relaxed_in": "r²SCAN", "starting_structure": "a calculated one from the Alexandria database"}, "ground_state": {"method": "r²SCAN", "program": "our DFT code", "energy_above_hull_meV_per_atom": 19, "magnetic_order": "none"}, "notes_on_the_results": {"notes": ["The remaining notes are on the crystal's structure and ground state.", "The crystal's relaxation began in space group P2_1/m with 12 atoms in the primitive cell, and ended within 0.03 Å of the higher symmetry of space group Cmcm."]}, "run_times": {"this_property": ["Our DFT code, r²SCAN single point with Bader charges (12 atoms, 144 k-points): 32 s on 4 vCPUs (Intel Xeon)."]}}